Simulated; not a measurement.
{"formula": "C5H12CuIN2S", "space_group": "P-1", "property": "orbital make-up of the electronic states", "method": {"name": "r²SCAN+rVV10, with Löwdin's projections of the states", "program": "our DFT code", "known_error": "In our tests on 61 crystals, our DFT code and VASP agreed within 0.05 eV on a centre and 1 point on a share nine times in ten, but another choice of orbitals often changes a share by 10 to 60% of itself, and typically moves a centre by 0.1 eV, or by 0.3 for an early metal's d and 0.7 for a metal's p."}, "notes": ["Our DFT code projects the states on free atoms' orbitals, made orthogonal by Löwdin's method, and our own script averages over energy, so counts and shares are approximate.", "A shell's centre is the mean energy of the middle 80% of its filled states, over all its element's atoms, and its marks are the means around their 10% and 90% points. Its count includes its share of the bonds, so a formally empty shell has one too.", "What a shell has below the lowest energy that is counted, as in the 2s bands of N, O and F, is left out, so its count can be short.", "Energies are from the valence-band top, and states are counted down to −12 eV. A shell may have gaps between its marks, so its centre is a mean and needn't be a level. Weight in a distant band can pull a mark far out, and the centre too.", "The shares of the highest filled and the lowest empty state are means over any states that are degenerate with them. Those within 0.3 eV can differ, since a flatter band nearby can outweigh that state.", "The rest of the states lies in shells that aren't named, such as most elements' outer s, or in no orbital, as between the atoms. At the lowest empty state it is so large that the named shells are a poor description. Most metals' empty p shells aren't projected on, so their neighbours' counts and shares take in part of that weight.", "These states are calculated without spin–orbit coupling, which would split I 5p.", "The remaining notes are on the crystal's structure and ground state.", "r²SCAN binds monovalent Cu in halides too weakly against divalent Cu and the metal, by 0.3 to 0.5 eV for each Cu atom in our tests against measurement. So it makes the real CuCl, CuBr and CuI unstable, and halides with less Cu too stable.", "r²SCAN+rVV10 puts Cu's and Ag's filled d levels too high, so such a compound's gap is typically 0.6 to 1.1 eV too narrow, and can close."], "structure": {"cell": {"a": 5.83, "b": 7.522, "c": 11.265, "alpha": 103.64, "beta": 94.93, "gamma": 89.76}, "sites": [["N", "2i", 0.0206, 0.3124, 0.1802], ["N", "2i", 0.1046, 0.202, 0.5711], ["H", "2i", 0.0109, 0.9691, 0.8256], ["H", "2i", 0.029, 0.4075, 0.8147], ["H", "2i", 0.059, 0.253, -0.0095], ["H", "2i", 0.0612, 0.379, 0.3735], ["H", "2i", 0.2311, 0.83, 0.7531], ["H", "2i", 0.2309, 0.8801, 0.9165], ["H", "2i", 0.2406, 0.5106, 0.7469], ["H", "2i", 0.2408, 0.5622, 0.9104], ["H", "2i", 0.272, 0.4065, 0.0848], ["H", "2i", 0.2805, 0.167, 0.0811], ["H", "2i", 0.2794, 0.47, 0.3017], ["H", "2i", 0.2734, 0.2305, 0.3], ["Cu", "2i", 0.4057, 0.1072, 0.5978], ["C", "2i", 0.0879, 0.7918, 0.467], ["C", "2i", 0.1242, 0.8548, 0.8297], ["C", "2i", 0.1342, 0.5299, 0.8236], ["C", "2i", 0.1697, 0.2824, 0.076], ["C", "2i", 0.1705, 0.3511, 0.298], ["S", "2i", 0.3565, 0.7817, 0.5235], ["I", "2i", 0.4166, 0.8146, 0.1743]], "relaxed_in": "r²SCAN+rVV10", "starting_structure": "a measured one from the Crystallography Open Database"}, "values": {"filled_shells": {"N 2p": {"electrons_per_atom": 3.1, "centre_eV": -6.27, "lower_mark_eV": -9.3, "upper_mark_eV": -2.7}, "H 1s": {"electrons_per_atom": 0.6, "centre_eV": -6.82, "lower_mark_eV": -9.4, "upper_mark_eV": -5.8}, "Cu 3d": {"electrons_per_atom": 9.8, "centre_eV": -1.34, "lower_mark_eV": -3.3, "upper_mark_eV": -0.4}, "C 2p": {"electrons_per_atom": 2.9, "centre_eV": -6.73, "lower_mark_eV": -9.3, "upper_mark_eV": -5.2}, "S 3p": {"electrons_per_atom": 4.4, "centre_eV": -4.2, "lower_mark_eV": -7.9, "upper_mark_eV": -0.7}, "I 5p": {"electrons_per_atom": 5.7, "centre_eV": -2.1, "lower_mark_eV": -3.1, "upper_mark_eV": -0.9}}, "shares_within_0.3_eV_of_the_valence_band_top_percent": {"Cu 3d": 59, "S 3p": 25, "N 2p": 7, "I 5p": 6, "C 2p": 1, "the rest": 2}, "shares_within_0.3_eV_of_the_conduction_band_bottom_percent": {"C 2p": 30, "N 2p": 24, "H 1s": 4, "S 3p": 3, "Cu 3d": 2, "I 5p": 1, "the rest": 36}, "shares_of_the_highest_filled_state_percent": {"Cu 3d": 55, "S 3p": 30, "N 2p": 8, "I 5p": 5, "the rest": 2}, "shares_of_the_lowest_empty_state_percent": {"C 2p": 16, "N 2p": 12, "H 1s": 12, "I 5p": 2, "S 3p": 1, "Cu 3d": 1, "the rest": 57}}, "ground_state": {"method": "r²SCAN+rVV10", "program": "our DFT code", "energy_above_hull_meV_per_atom": 159, "magnetic_order": "none"}, "notes_on_the_results": {"notes": ["The remaining notes are on the crystal's structure and ground state.", "Its volume ends 7% smaller than in the measured structure from which it began. The calculation leaves out thermal and zero-point expansion."]}, "run_times": {"this_property": ["Our DFT code, r²SCAN+rVV10 single point with density of states (44 atoms, 60 k-points, 400-point k-mesh for the density of states): 82 s on 16 vCPUs (AMD EPYC)."]}}